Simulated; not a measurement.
{"formula": "Co2AlSi2", "space_group": "P-3m1", "property": "phonon spectrum", "method": {"name": "harmonic phonons by finite displacements in r²SCAN", "program": "The DFT code for the forces and phonopy 4.13 for the interpolation, with our own scripts for the force constants and sums", "known_error": "In our tests on crystals that r²SCAN makes metals without moments, the entropy at 298 K was typically 2% from the measured one and at worst 13% too low (13 crystals), the highest optical frequency at Γ, without any longitudinal shift, typically 4% and at worst 14% (14), and the zone's boundary wasn't tested."}, "notes": ["The force constants are from frozen waves at 4 distinct wavevectors, on a superlattice that is at least 7 Å across.", "The electrons are smeared by 0.15 eV, which weakens any anomaly that comes from the Fermi surface.", "On a superlattice under 10 Å across the displacements may be off by 5% or more, since it has few of the long waves on which they rest.", "The sums over the modes are given whether or not the crystal survives to each temperature, and leave out anharmonicity, thermal expansion and the electrons' part.", "The k-points can move a metal's low modes far: in our tests a denser mesh raised one by half in one metal, and made a large imaginary one real in another.", "An instability that the Fermi surface causes between the calculated wavevectors could be missed, as could a weak one to a uniform strain.", "The Debye temperature is that of a Debye spectrum with the same mean frequency, and can lie far from the usual one, which rests on the sound waves.", "The dispersion's lines are in the reciprocal axes of the conventional cell, and run from Γ up to the wave that doubles the primitive cell. A point with * is interpolated, which is least sure for the lowest branches, and can make a real mode imaginary. On a superlattice under 10 Å across, a low mode with * can be off by half or more, as one was in our test of HfVGe.", "The remaining notes are on the crystal's structure and ground state.", "A real form can lie above another if it is made at high pressure or temperature. DFT can also misrank two forms, as r²SCAN puts rutile above anatase, and hcp Co above bcc.", "r²SCAN puts the magnetic metals Cr, Fe and Co too low in energy beside many of their compounds, so one that has been made can seem unstable, most of all where that element is among its competing phases."], "structure": {"cell": {"a": 3.894, "c": 4.583}, "sites": [["Co", "2d", "1/3", "2/3", 0.1618], ["Al", "1a", 0, 0, 0], ["Si", "2d", "1/3", "2/3", 0.6519]], "relaxed_in": "r²SCAN", "starting_structure": "a calculated one from the Materials Project"}, "values": {"has_imaginary_modes": false, "highest_frequency_cm-1": 459, "optical_frequencies_at_gamma_cm-1": [222, 222, 247, 247, 247, 288, 300, 300, 419, 419, 425, 441], "frequencies_at_zone_boundary_cm-1": {"A": [107, 107, 195, 195, 224, 263, 263, 264, 295, 295, 296, 419, 419, 430, 433], "L": [155, 182, 215, 216, 216, 217, 271, 281, 298, 301, 319, 390, 424, 430, 459], "M": [176, 182, 182, 191, 226, 226, 242, 268, 284, 287, 312, 400, 426, 431, 451]}, "dispersion_cm-1": {"(ζ, 0, 0)": {"ζ = 0": [0, 0, 0, 222, 222, 247, 247, 247, 288, 300, 300, 419, 419, 425, 441], "ζ = 1/8*": [57, 59, 93, 218, 221, 245, 250, 254, 282, 296, 297, 417, 421, 426, 443], "ζ = 1/4*": [109, 111, 175, 207, 220, 237, 255, 263, 271, 290, 298, 411, 423, 428, 448], "ζ = 3/8*": [151, 154, 193, 210, 227, 230, 240, 259, 282, 285, 307, 404, 425, 430, 450], "ζ = 1/2": [176, 182, 182, 191, 226, 226, 242, 268, 284, 287, 312, 400, 426, 431, 451]}, "(ζ, ζ, 0)": {"ζ = 0": [0, 0, 0, 222, 222, 247, 247, 247, 288, 300, 300, 419, 419, 425, 441], "ζ = 1/6*": [122, 128, 195, 199, 225, 238, 254, 259, 266, 293, 298, 410, 418, 433, 448], "ζ = 1/4*": [162, 176, 183, 222, 228, 229, 250, 266, 271, 289, 309, 403, 411, 441, 449], "ζ = 1/3*": [165, 201, 201, 206, 218, 218, 270, 270, 279, 280, 313, 402, 402, 447, 447], "ζ = 1/2": [176, 182, 182, 191, 226, 226, 242, 268, 284, 287, 312, 400, 426, 431, 451]}, "(0, 0, ζ)": {"ζ = 0": [0, 0, 0, 222, 222, 247, 247, 247, 288, 300, 300, 419, 419, 425, 441], "ζ = 1/8*": [37, 37, 79, 218, 218, 247, 250, 250, 294, 299, 299, 419, 419, 426, 439], "ζ = 1/4*": [71, 71, 150, 210, 210, 249, 256, 256, 297, 297, 303, 419, 419, 427, 436], "ζ = 3/8*": [97, 97, 200, 200, 204, 255, 261, 261, 296, 296, 303, 419, 419, 428, 434], "ζ = 1/2": [107, 107, 195, 195, 224, 263, 263, 264, 295, 295, 296, 419, 419, 430, 433]}}, "density_of_states": {"bin_width_cm-1": 25, "percent_of_modes": [0, 0, 0, 1, 2, 3, 6, 9, 9, 12, 13, 14, 5, 1, 0, 3, 10, 11, 3]}, "mean_frequency_cm-1": 285, "mean_frequency_by_element_cm-1": {"Co": 240, "Al": 328, "Si": 309}, "debye_temperature_of_the_mean_frequency_K": 547, "widest_gap_cm-1": 50, "branch_groups": [{"branches": 11, "range_cm-1": [0, 339], "kinetic_energy_percent": {"Co": 50, "Si": 38, "Al": 12}}, {"branches": 4, "range_cm-1": [389, 459], "kinetic_energy_percent": {"Si": 45, "Al": 42, "Co": 13}}], "zero_point_energy_meV_per_atom": 53.0, "vibrational_free_energy_meV_per_atom": {"50 K": 53, "100 K": 52, "200 K": 43, "298 K": 26, "600 K": -66, "1000 K": -245}, "vibrational_entropy_J_per_K_mol_atoms": {"50 K": 0.5, "100 K": 3.7, "200 K": 12.8, "298 K": 20.6, "600 K": 36.6, "1000 K": 49.0}, "isochoric_heat_capacity_J_per_K_mol_atoms": {"50 K": 1.7, "100 K": 8.5, "200 K": 17.6, "298 K": 21.1, "600 K": 23.9, "1000 K": 24.6}, "isochoric_specific_heat_at_298_K_J_per_g_K": 0.525, "mean_on_site_force_constant_N_per_m": {"Co": 220, "Al": 191, "Si": 172}, "rms_displacement_along_one_axis_at_298_K_Å": {"Co": 0.058, "Al": 0.07, "Si": 0.066}, "rms_displacement_along_one_axis_at_0_K_Å": {"Co": 0.037, "Al": 0.048, "Si": 0.047}, "rms_displacement_by_axis_at_298_K_Å": {"Co": {"c": 0.055, "perpendicular to c": 0.059}, "Al": {"c": 0.087, "perpendicular to c": 0.059}, "Si": {"c": 0.055, "perpendicular to c": 0.071}}}, "ground_state": {"method": "r²SCAN", "program": "dft", "energy_above_hull_meV_per_atom": 31, "magnetic_order": "none"}, "notes_on_the_results": {"notes": ["The zone's boundary is listed only where a wave doubles the cell. The softest mode there has 73% of its kinetic energy on Co, 15% on Al and 12% on Si, and moves the atoms mostly perpendicular to c.", "The remaining notes are on the crystal's structure and ground state.", "The crystal lies 31 meV per atom above another structure of this formula, one from our own calculations in space group P3m1."]}, "run_times": {"this_property": ["r²SCAN single point (5 atoms, 1,944 k-points): 17 s on 4 vCPUs (AMD EPYC).", "r²SCAN single point, 21 runs: from 18 s (5 atoms, 1,944 k-points) to 45 s (10 atoms, 972 k-points) on 16 vCPUs, summing to 11 min.", "phonopy, phonon spectrum and thermal properties from given force constants (5 atoms): 1 s on 4 vCPUs (AMD EPYC).", "phonopy, phonon density of states from given force constants (5 atoms): 2 s on 4 vCPUs (AMD EPYC).", "phonopy, phonon dispersion from given force constants (5 atoms): 1 s on 4 vCPUs (AMD EPYC).", "Together these used 2.9 vCPU-hours."]}}